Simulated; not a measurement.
{"formula": "MgZrAs2", "space_group": "R-3m", "property": "Bader charges", "method": {"name": "r²SCAN, with Bader's analysis of the density", "program": "our DFT code", "known_error": "In our tests on over 100 crystals, our DFT code's and VASP's mean charges of an element differed by 0.01 e in the median, and by about 0.3 e at most, in perchlorates, where our DFT code's match a calculation with all the electrons."}, "notes": ["A Bader charge is not an oxidation state: in a salt it's usually smaller, and in an alloy it also counts how the atoms share the space.", "Our own script averages the atoms' charges, and gives any maximum of the density on a bond between two like atoms of a non-metal or metalloid to those atoms.", "Electrons between the atoms, as in an electride, count as an atom's unless the density has a maximum there."], "values": {"mean_charges_e": {"Mg": 1.67, "Zr": 1.83, "As": -1.75}, "mean_basin_volumes_Å3": {"Mg": 6.2, "Zr": 14.2, "As": 31.5}}, "structure": {"cell": {"a": 3.875, "c": 19.231}, "sites": [["Mg", "3a", 0, 0, 0], ["Zr", "3b", 0, 0, 0.5], ["As", "6c", 0, 0, 0.249]], "relaxed_in": "r²SCAN", "starting_structure": "a calculated one from the Alexandria database"}, "ground_state": {"method": "r²SCAN", "program": "our DFT code", "energy_above_hull_meV_per_atom": 35, "magnetic_order": "none"}, "run_times": {"this_property": ["Our DFT code, r²SCAN single point with Bader charges (4 atoms, 2,916 k-points): 14 s on 4 vCPUs (AMD EPYC)."]}}